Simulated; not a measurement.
{"formula": "Sr2NiRhIn4", "space_group": "Amm2", "property": "plasma frequency and Fermi velocity", "method": {"name": "r²SCAN", "program": "The DFT code and BoltzTraP2 26.3.1", "known_error": "In our tests on 28 metals, its plasma frequencies missed the measured ones by 13% in the median and were mostly too high, most of all in the magnets Fe and FeSn, at 1.7 and 2.6 times the measured."}, "notes": ["BoltzTraP2 interpolated the bands from 1326 irreducible k-points. The sums over the Fermi surface are at 300 K, without spin–orbit coupling. The plasma frequency is Drude's, unscreened. All electrons are taken to have one mean free path λ, which isn't calculated. Correlations that make electrons heavier are left out."], "structure": {"cell": {"a": 7.818, "b": 4.413, "c": 11.043}, "sites": [["Sr", "2a", 0, 0, 0], ["Sr", "2b", 0.5, 0, 0.1099], ["Ni", "2a", 0, 0, 0.2741], ["Rh", "2b", 0.5, 0, 0.8358], ["In", "4c", 0.1904, 0, 0.714], ["In", "4c", 0.3002, 0, 0.3929]], "relaxed_in": "r²SCAN", "starting_structure": "a calculated one from the Open Quantum Materials Database"}, "values": {"plasma_frequency_eV": 4.08, "rms_fermi_velocity_1e5_m_per_s": 5.67, "resistivity_times_mean_free_path_1e-16_ohm_m2": 17.7, "lowest_plasma_frequency_eV": 3.39, "highest_plasma_frequency_eV": 4.4, "resistivity_times_mean_free_path_along_best_axis_1e-16_ohm_m2": 14.8, "resistivity_times_mean_free_path_along_worst_axis_1e-16_ohm_m2": 24.1}, "ground_state": {"method": "r²SCAN", "program": "dft", "energy_above_hull_meV_per_atom": 27, "magnetic_order": "none"}, "notes_on_the_results": {"notes": ["The plasma frequency is 4.40 eV along b, 4.35 along a and 3.39 along c, with a root mean square of 4.08. On their own k-mesh, these sums have 0.47 states per eV and atom at the Fermi level.", "The resistivity times λ is 14.8 × 10⁻¹⁶ Ω m² along b, 16.5 along a and 24.1 along c, with a harmonic mean of 17.7."]}, "run_times": {"this_property": ["r²SCAN single point with band energies (8 atoms, 240 k-points, bands at 88 k-points): 47 s on 4 vCPUs (AMD EPYC).", "r²SCAN single point with band energies, 6 runs (8 atoms, 240 k-points): from 21 s (bands at 201 k-points) to 55 s (bands at 1,326 k-points) on 16 vCPUs (AMD EPYC), summing to 3.0 min.", "BoltzTraP2, band interpolation and Boltzmann transport, 4 runs (8 atoms, 6 bands): from 4 s (88 irreducible k-points) to 10 s (1,326 irreducible k-points) on 4 vCPUs (Intel Xeon), summing to 23 s.", "Together these used 52 vCPU-minutes."]}}